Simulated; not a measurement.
{"formula": "TlMnNpCl6", "space_group": "P-31c", "property": "Mössbauer parameters", "of": {"nucleus": "237Np"}, "method": {"name": "r²SCAN", "program": "dft", "known_error": "In our tests its isomer shifts missed 6 measured ones by 6 mm/s on average, of a range of 92."}, "notes": ["The parameters are for atoms at rest. They are calculated with harder PAW data than usual. Velocities are for the γ ray of 59.54 keV. They are calculated without the U, on the structure and in the magnetic order that r²SCAN+U gave. The coupling is eQVzz, for the ground level's tabulated quadrupole moment Q of +3886 mb (Stone, IAEA, INDC(NDS)-0833, 2021).", "The isomer shift is against NpAl₂, from the density at the nucleus by a straight line that is fitted to the measured shifts of 6 sites. So few sites, of which only one is in a metal, make the known error itself unsure. The one of Np(VI) was missed by 16 mm/s when it was left out of the fit. We haven't compared this nucleus's calculated couplings with measured ones.", "Spin–orbit coupling is left out, which can move the gradients at and beside Tl and Np. In our tests it moved some heavy elements' by next to nothing, and Bi's in Bi₂Se₃ by over half.", "The gradients are those of the magnetic state, whose order, uneven filling of the orbitals or slight distortion can give a site a gradient or an asymmetry that the structure's symmetry forbids.", "The remaining notes are on the crystal's structure and ground state.", "The ground state's moments on neptunium are the spins alone, without the orbital moments that spin–orbit coupling brings. The real moments on neptunium, and their order, may be quite different, or they may vanish.", "In our tests on five chlorides and bromides, the gap in r²SCAN with a U was up to 1.5 eV too narrow.", "With spin–orbit coupling a gap in r²SCAN+U is usually too narrow, so it needn't be nearer the real one than the gap without.", "r²SCAN+U can choose the wrong magnetic order, or give one to a crystal that really has none."], "caution": "The crystal's structure or ground state is in some doubt; see the notes after the results.", "structure": {"cell": {"a": 6.977, "c": 13.556}, "sites": [["Tl", "2b", 0, 0, 0], ["Mn", "2c", "1/3", "2/3", 0.25], ["Np", "2d", "2/3", "1/3", 0.25], ["Cl", "12i", 0.0225, 0.3809, 0.141]], "relaxed_in": "r²SCAN+U (U = 1.7 eV on Mn and 1 eV on Np)", "starting_structure": "a calculated one from the Alexandria database"}, "values": {"sites": {"Np": {"isomer_shift_mm_per_s": 29, "quadrupole_coupling_mm_per_s": null}}}, "ground_state": {"method": "r²SCAN+U", "program": "dft", "energy_above_hull_meV_per_atom": 56, "magnetic_order": "antiferromagnetic", "kind_of_order_is_decided_in_this_method": false}, "notes_on_the_results": {"notes": ["At Np the calculation gives a quadrupole coupling eQVzz of +29.25 mm/s, from Vzz = +15.0 along c and η = 0, with Vzz in 10²¹ V/m².", "No quadrupole coupling is given as a value, since the f shell may be partly filled, and this calculation can't be relied on for which of its orbitals are filled.", "No hyperfine field is given, since at Np it usually comes mostly from the 5f electrons' orbital moment, which needs spin–orbit coupling.", "The remaining notes are on the crystal's structure and ground state.", "The magnetic order is undecided, since the lowest states are too close to rank with confidence.", "The electrons with a U may settle in several states, and this is the lowest that a search found in this cell."]}, "run_times": {"this_property": ["r²SCAN single point (18 atoms, 32 k-points, spin-polarised): 94 s on 4 vCPUs (Intel Xeon).", "r²SCAN single point (18 atoms, 75 k-points, spin-polarised): 33 s on 16 vCPUs (Intel Xeon).", "r²SCAN single point with electric field gradients (18 atoms, 75 k-points, spin-polarised, 800 eV cutoff): 2.5 min on 16 vCPUs (Intel Xeon).", "Together these used 56 vCPU-minutes."]}}